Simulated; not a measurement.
{"formula": "Ca3Si2", "space_group": "P4/mbm", "property": "magnetic moments under pressure", "method": {"name": "r²SCAN, from cells of slightly less and more volume with the shape and atoms relaxed, at 0 K", "program": "dft", "known_error": "In our tests of r²SCAN on three strongly magnetic metals, the net moment's fall with pressure was within 12% of the measured one in two of them, but three times too small in YFe₂, and in 29 crystals whose d ln m/d ln V was 1 or more, another meta-GGA found no magnetic order in half, and typically differed by a factor of two in the rest."}, "caution": "The crystal's structure or ground state is in some doubt; see the notes after the results.", "structure": {"cell": {"a": 7.746, "c": 4.388}, "sites": [["Ca", "2a", 0, 0, 0], ["Ca", "4h", 0.174, 0.674, 0.5], ["Si", "4g", 0.3905, 0.8905, 0]], "relaxed_in": "r²SCAN", "starting_structure": "a calculated one from the Alexandria database"}, "values": {"log_moment_slope_with_log_volume": 0.29, "hydrostatic_bulk_modulus_GPa": 44.2}, "ground_state": {"method": "r²SCAN", "program": "dft", "energy_above_hull_meV_per_atom": 81, "magnetic_order": "ferromagnetic", "kind_of_order_is_decided_in_this_method": false}, "notes_on_the_results": {"notes": ["With 2% less and more volume (steps of 0.02 in ln V), and the shape and atoms relaxed, in the same magnetic order, the pressure changes by +0.92 and −0.85 GPa, which is a bulk modulus of 44.2 GPa. Each 1% of volume changes a by 0.27% and c by 0.46%.", "The integral of the spin density's size, which is 0.16 μB per atom, changes by −0.55% when squeezed and by +0.62% when stretched, so d ln m/d ln V is 0.29. The net moment changes by +0.023 and −0.020 μB per formula unit.", "The remaining notes are on the crystal's structure and ground state.", "The magnetic order is undecided, since a rougher run with opposed spins, which are slight within the atomic spheres, ended near or below parallel spins and wasn't followed up. DFT often gives a metal weak moments that the real one lacks, so this one's may not be real."]}, "run_times": {"this_property": ["r²SCAN relaxation in a fixed cell, 7 runs (10 atoms, 350 k-points, spin-polarised): from 7 s (1 step) to 33 s (3 steps) on 16 vCPUs, summing to 2.6 min."]}}